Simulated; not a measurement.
{"formula": "Sn3P4", "space_group": "R-3m", "property": "Mössbauer parameters", "of": {"nucleus": "119Sn"}, "method": {"name": "r²SCAN+rVV10", "program": "dft", "known_error": "In our tests its isomer shifts missed 27 measured ones by 0.12 mm/s on average, and its splittings were typically a quarter off, and too large for tin(II)."}, "notes": ["The parameters are for atoms at rest. Velocities are for the γ ray of 23.87 keV. The splitting has the sign of eQVzz, for the excited level's tabulated quadrupole moment Q of −132 mb (Stone, IAEA, INDC(NDS)-0833, 2021). A site's number counts its element's sites in the structure's order.", "The isomer shift is against CaSnO₃ or SnO₂, from the density at the nucleus by a straight line that is fitted to the measured shifts of 27 sites. How well it ranks similar crystals hasn't been tested.", "Spin–orbit coupling is left out, which can move the gradients at and beside Sn. In our tests it moved some heavy elements' by next to nothing, and Bi's in Bi₂Se₃ by over half."], "structure": {"cell": {"a": 4.074, "c": 34.93}, "sites": [["Sn", "3a", 0, 0, 0], ["Sn", "6c", 0, 0, 0.1336], ["P", "6c", 0, 0, 0.3709], ["P", "6c", 0, 0, 0.4323]], "relaxed_in": "r²SCAN+rVV10", "starting_structure": "a calculated one from the Alexandria database"}, "values": {"sites": {"Sn1": {"isomer_shift_mm_per_s": 1.77, "quadrupole_splitting_mm_per_s": -0.29, "Vzz_1e21_V_per_m2": 3.44, "asymmetry": 0, "Vzz_axis": "along c"}, "Sn2": {"isomer_shift_mm_per_s": 2.53, "quadrupole_splitting_mm_per_s": 0.42, "Vzz_1e21_V_per_m2": -5.03, "asymmetry": 0, "Vzz_axis": "along c"}}, "mean_isomer_shift_mm_per_s": 2.28}, "ground_state": {"method": "r²SCAN+rVV10", "program": "dft", "energy_above_hull_meV_per_atom": 94, "magnetic_order": "none"}, "notes_on_the_results": {"notes": ["By Löwdin's projections, Sn1's valence shell holds 1.35 s and 2.21 p electrons, of which the p orbital along the axis of Vzz holds 0.73 electrons, and the two across it 0.74 each on average; Sn2's valence shell holds 1.56 s and 2.25 p electrons, of which the p orbital along the axis of Vzz holds 0.82 electrons, and the two across it 0.71 each on average. These counts move charge from anions to cations, so they compare only between sites with like neighbours, and to about 0.03 electron. In our tests an imbalance of under 0.2 electron followed the gradient poorly. In a few test crystals an s electron was worth about +3.6 mm/s of shift, and a p electron −0.4."]}, "run_times": {"this_property": ["r²SCAN+rVV10 single point with electric field gradients, 2 runs (7 atoms): 7 s (1,250 k-points) and 20 s (2,646 k-points) on 16 vCPUs.", "r²SCAN+rVV10 single point (7 atoms, 675 k-points): 13 s on 4 vCPUs (AMD EPYC).", "Together these used 8.1 vCPU-minutes."]}}